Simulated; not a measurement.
{"formula": "LiScSe2", "space_group": "R-3m", "property": "spin–orbit splittings at the band edges", "method": {"name": "r²SCAN with spin–orbit coupling", "program": "our DFT code", "known_error": "In our tests on 11 semiconductors with no atom heavier than tellurium, r²SCAN's split-off energies were typically 5% under the measured ones (in Carrier and Wei, arXiv:cond-mat/0403409), while its gaps are usually too narrow, and its spin splittings have had only one test against measurement (Sakano et al., arXiv:1205.3005)."}, "notes": ["The bands, and so the gap, were made self-consistent with spin–orbit coupling, with no atom moved.", "The crystal has an inversion, which with time reversal keeps every level twofold, so no band's spins are split.", "Coordinates of k are in the reciprocal axes of the conventional cell.", "The remaining notes are on the crystal's structure and ground state.", "The gap in r²SCAN is typically 20 to 30% too narrow, by our tests."], "values": {"r²SCAN_gap_without_the_coupling_eV": 1.48, "r²SCAN_gap_with_the_coupling_eV": 1.33, "valence_top_at": "Γ", "conduction_bottom_at": "zone-boundary point k = (0, 0.5, 1)", "valence_split_off_energy_eV": 0.43, "valence_spin_splitting_meV": 0, "valence_spin_splitting_coefficient_α_eV_Å": 0, "conduction_spin_splitting_meV": 0, "conduction_spin_splitting_coefficient_α_eV_Å": 0}, "structure": {"cell": {"a": 3.859, "c": 19.197}, "sites": [["Li", "3a", 0, 0, 0], ["Sc", "3b", 0, 0, 0.5], ["Se", "6c", 0, 0, 0.247]], "relaxed_in": "r²SCAN", "starting_structure": "a calculated one, made by putting other elements into a structure from the Materials Project or the Crystallography Open Database and relaxing it with the learned potential PET-OMat"}, "ground_state": {"method": "r²SCAN", "program": "our DFT code", "energy_above_hull_meV_per_atom": 0, "magnetic_order": "none"}, "notes_on_the_results": {"notes": ["Without the coupling, the valence edge at Γ has three levels within 139 meV. With it, the second pair of levels there lies 86 meV lower than the first, and the third 488 meV lower. That fits one threefold level which the crystal field has split, with a split-off energy of 429 meV, though the levels' orbitals weren't examined.", "Without the coupling, the conduction edge isn't a threefold level that lies clear of the other bands, so it gets no split-off energy.", "The remaining notes are on the crystal's structure and ground state.", "An estimate puts this formula's other structure higher. It rests on a stored DFT result in VASP's r²SCAN+rVV10, shifted by a fit to the scale of our DFT code's r²SCAN. Only the shift depends on a structure that a learned potential relaxed."]}, "run_times": {"this_property": ["Our DFT code, r²SCAN+SOC single point with band energies (4 atoms, 108 k-points, with a search for the band edges over many further k-points): 7 s on 4 vCPUs (AMD EPYC)."]}}